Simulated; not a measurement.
{"formula": "MgP2", "space_group": "P4_32_12", "property": "point defect", "of": {"defect": "Se on P's site", "site": ["P", "8b", 0.0191, 0.0225, 0.6272]}, "method": {"name": "HSE06 supercell at one k-point, with the atoms held where r²SCAN left them after a search in PBEsol, and corrected for its size", "program": "VASP 6.6.1, with our DFT code for the band gap and the permittivities, and pydefect 0.10.1 for the correction"}, "notes": ["Only the nearest neighbours are listed, so longer bonds may be left out.", "The remaining notes are on the crystal's structure and ground state.", "The gap in r²SCAN is typically 20 to 30% too narrow, by our tests."], "structure": {"cell": {"a": 5.31, "c": 19.639}, "sites": [["Mg", "8b", 0.1256, 0.3535, 0.1991], ["P", "8b", 0.0191, 0.0225, 0.6272], ["P", "8b", 0.196, 0.7199, 0.436]], "relaxed_in": "r²SCAN", "starting_structure": "a guess, made by putting other elements into another crystal's structure, and relaxing or resizing it with learned potentials"}, "values": {"host_band_gap_eV": 2.15, "stable_charges": [1, -1], "further_charges_may_be_stable": true, "transition_levels": [{"charges": "+1/-1", "above_valence_band_eV": 1.53, "below_conduction_band_eV": 0.63}]}, "ground_state": {"method": "r²SCAN", "program": "our DFT code", "energy_above_hull_meV_per_atom": 60, "magnetic_order": "none"}, "notes_on_the_results": {"notes": ["Charges from +1 to −1 were calculated, in a supercell of 96 atoms whose images lie 10.6 Å apart. There, at one mean-value k-point, away from Γ, VASP relaxed 13 defect structures with PBEsol, and then, with r²SCAN, the best at each charge that the defect held. A relaxation stops, often at its first step in the second functional, once it is predicted to gain under 4 meV more in the first or 8 meV in the second, and that gain is counted. One that runs out of steps may have up to 50 meV left. The size correction (after Kumagai and Oba) uses a static permittivity of 8.1 to 8.8 by axis. Of two sites it is on the one that is lowest at a charge of +1, by 0.04 eV in PBEsol. Its other charges were started only there, and on another site its levels may differ.", "VASP then ran HSE06 on three of the defect's structures and on the perfect cell, with the atoms held. Those are the states that were stable in r²SCAN or might become so, and the hybrid hasn't tested any other charge. The valence-band top is the perfect cell's highest level, moved by r²SCAN's step from its k-point to the true top, and the gap of 2.2 eV is HSE06's by our DFT code.", "As the Fermi level rises through the gap, the defect's charge goes from +1 to −1. (+1/−1) lies 1.53 eV above the valence-band top and 0.63 eV below the conduction-band bottom. It takes more than one electron at once, but there the charge 0 lies 0.01 eV higher, so near that a negative U isn't shown.", "Counting from the valence-band top, the study from r²SCAN's energies, in the same gap, has (+1/0) at 1.44 eV; (0/−1) at 1.51 eV.", "At a charge of +1, it has 2 P at 2.29 to 2.39 Å and 2 Mg at 2.71 to 2.75 Å, where P had 2 P at 2.17 to 2.22 Å and 2 Mg at 2.57 Å. At a charge of −1, it has 1 P at 2.30 Å and 2 Mg at 2.59 Å, where P had 2 P at 2.17 to 2.22 Å and 2 Mg at 2.57 Å (of which 1 P is now 3.56 Å away), and one P atom has moved 1.4 Å away from the defect's site."], "on_the_method": {"known_error": "Twenty donors' levels were 0.13 eV from measured ones on average, but the eight deeper than 0.1 eV were 0.3 off and the worst 1.2."}}, "run_times": {"this_property": ["Our DFT code, r²SCAN single point (24 atoms, 18 k-points): 14 s on 4 vCPUs (AMD EPYC).", "Our DFT code, HSE06 single point with band energies (24 atoms, 18 k-points, bands at 3 k-points): 2.5 min on 16 vCPUs (Intel Xeon).", "Our DFT code, r²SCAN single point with band energies (24 atoms, 36 k-points, bands at 4 k-points): 16 s on 4 vCPUs (AMD EPYC).", "Our DFT code, r²SCAN DFPT Γ-point phonons, permittivity and Born charges with their ground state (24 atoms, 32 k-points, further k-points of its own for the field's response): 2.0 min on 16 vCPUs (AMD EPYC).", "pydefect, finite-size charge corrections, 14 runs: 2 to 3 s each on 4 vCPUs (AMD EPYC), summing to 39 s.", "Its runs, timed or not, include those on the perfect crystal, and the semilocal search for the defect's structures."]}}